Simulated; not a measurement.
{"formula": "InTeS", "space_group": "P2_1/c", "property": "surface energy and band edges", "of": {"face": "(1 1 0)", "termination": "Te, with 2 S at 0.15 Å beneath it as cut"}, "method": {"name": "r²SCAN+rVV10 on a slab, with HSE06 for the band edges that are marked so", "program": "dft", "known_error": "In our tests on ten faces, ionisation energies were on average 0.4 eV off in HSE06 and 0.8 in r²SCAN, and up to 1.1 and 1.7 too low (MgO), and seven faces' affinities 0.3 and 0.4 eV off on average, and up to 0.9 and 1.2; the surface energy is untested."}, "notes": ["The slab is bare and stoichiometric. A learned potential (PET-OMat) chose its cut and starting positions, from which r²SCAN+rVV10 relaxed it, with its middle held. A reconstruction may have been missed.", "The values leave out spin–orbit coupling."], "caution": "Some of these results are doubtful; see the notes after them.", "values": {"surface_energy_J_per_m2": 0.31, "ionisation_energy_eV": 5.06, "electron_affinity_eV": 4.95, "ionisation_energy_hse06_eV": 5.26, "electron_affinity_hse06_eV": 4.77, "gap_at_face_eV": 0.11, "tensile_surface_stress_averaged_over_directions_N_per_m": 0.8, "outer_atoms_move_out_from_slab_middle_A": {"Te": {"least": -0.17, "greatest": 0.4}}}, "structure": {"cell": {"a": 7.084, "b": 5.665, "c": 8.256, "beta": 90.53}, "sites": [["In", "4e", 0.1486, 0.1935, 0.3741], ["Te", "4e", 0.4785, 0.684, 0.6165], ["S", "4e", 0.0533, 0.7498, 0.8772]], "relaxed_in": "r²SCAN+rVV10", "starting_structure": "a calculated one from the Alexandria database", "slab": {"atoms": 120, "thickness_A": 22.1, "surface_cell": {"a": 9.07, "b": 16.51, "gamma": 90.4}}}, "ground_state": {"method": "r²SCAN+rVV10", "program": "dft", "energy_above_hull_meV_per_atom": 58, "magnetic_order": "none"}, "notes_on_the_results": {"notes": ["Relaxing forms new Te–Te bonds of 2.77 Å in place of severed ones, and doubles the face's cell.", "It moves In atoms by up to 1.3 Å, so the values are of a face that has rearranged, and may no longer end as it was cut.", "The cut breaks 2.7 In–S (2.60 Å) and 1.3 Te–Te (2.85 Å) bonds per nm², besides 2.7 In–S (3.23 Å) contacts, for the two new faces together.", "The remaining notes are on the crystal's structure and ground state.", "In r²SCAN+rVV10, a gap as narrow as this crystal's is often half the real one, or less."]}, "run_times": {"this_property": ["The learned potential PET-OMat, first guess at the structure, which DFT may not use (12 atoms): 9 s on 4 vCPUs (AMD EPYC).", "The learned potential PET-OMat, screening and relaxations of candidate slabs, 3 runs (at most 128 atoms): from 56 s (1 face) to 5.5 min (12 faces) on 16 vCPUs (AMD EPYC), summing to 7.7 min.", "r²SCAN+rVV10 relaxation in a fixed cell, 2 runs (cell with vacuum, 7 steps): 76 s (72 atoms, 6 k-points) and 2.8 min (48 atoms, 8 k-points) on 16 vCPUs.", "r²SCAN+rVV10 single point, 2 runs (8 k-points, cell with vacuum): 41 s (48 atoms) and 67 s (72 atoms) on 16 vCPUs (AMD EPYC).", "r²SCAN+rVV10 single point, 2 runs (24 atoms): 22 s (48 k-points) and 65 s (64 k-points) on 4 vCPUs.", "r²SCAN+rVV10 relaxation in a fixed cell, 4 runs (cell with vacuum): from 49 s (36 atoms, 16 k-points, 6 steps) to 6.5 min (72 atoms, 8 k-points, 12 steps) on 16 vCPUs, summing to 13 min.", "r²SCAN+rVV10 relaxation in a fixed cell, 2 runs (24 atoms, cell with vacuum): 67 s (16 k-points, 6 steps) and 4.0 min (12 k-points, 8 steps) on 4 vCPUs.", "r²SCAN+rVV10 single point (120 atoms, 8 k-points, cell with vacuum): 7 s on one H100 GPU.", "r²SCAN+rVV10 single point, 5 runs (cell with vacuum): from 20 s (48 atoms, 3 k-points) to 99 s (72 atoms, 8 k-points) on 16 vCPUs (Intel Xeon), summing to 4.2 min.", "r²SCAN+rVV10 single point, 6 runs: from 14 s (12 atoms, 96 k-points) to 55 s (24 atoms, 20 k-points, cell with vacuum) on 4 vCPUs, summing to 3.8 min.", "r²SCAN+rVV10 single point with band energies, 4 runs (cell with vacuum): from 69 s (36 atoms, 20 k-points, bands at 22 k-points) to 6.3 min (120 atoms, 8 k-points, bands at 14 k-points) on 16 vCPUs (Intel Xeon), summing to 14 min.", "r²SCAN+rVV10 single point with band energies, 2 runs (12 atoms, bands at 1 k-point): 10 s (60 k-points) and 23 s (54 k-points) on 4 vCPUs (Intel Xeon).", "HSE06 single point with band energies (12 atoms, 54 k-points, bands at 3 k-points): 43 s on 16 vCPUs (Intel Xeon).", "HSE06 single point, 4 runs (cell with vacuum): from 1.7 min (24 atoms, 9 k-points) to 5.1 min (48 atoms, 3 k-points) on 16 vCPUs (Intel Xeon), summing to 14 min.", "Together these used 17 vCPU-hours and 7 s of an H100.", "These runs were for 4 cuts of its faces together."]}}